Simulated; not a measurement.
{"formula": "ZrCr2", "space_group": "Cmcm", "property": "relaxed structure and formation energy", "method": {"name": "r²SCAN", "program": "dft", "known_error": "On magnetic metals in our tests, it missed measured formation enthalpies by 0.08 eV per atom and volumes by 2% on average. Its competing phases and elements may have used any of our builds. Put on one zero, their energies agreed within 0.13 meV per atom in nine of ten, but about one magnetic run in fifty ended in another state."}, "notes": ["A learned potential took the relaxation's first steps, and DFT finished it. No distortion of lower symmetry was looked for, except any that an order of spins or orbitals brings, so the crystal may be unstable against one.", "The hull is built from a list of measured and predicted phases of these elements, in the same method. Most of those were relaxed by a learned potential and then loosely by DFT, which in a few left the potential's cell as it was.", "In our tests the cohesive energies of 22 transition metals missed by 0.4 eV per atom on average, and a compound carries its elements' errors in proportion.", "The states at the Fermi level are averaged over about 0.1 eV.", "A label such as Zr1 counts that element's sites, in the structure's order.", "The formation energy is relative to ω-Zr (lower in r²SCAN than its usual form) and antiferromagnetic bcc Cr.", "r²SCAN puts the magnetic metals Cr, Fe and Co too low in energy beside many of their compounds, so one that has been made can seem unstable, most of all where that element is among its competing phases. In our tests, the formation energies of CoSb, Co₂P, Zr₂Co, HfCo₂, FeGe, FeSi and Cr₃Si lay about 0.1 to 0.2 eV per atom above measured ones, but those of Pt's alloys with Cr or Fe (CrPt₃, FePt, FePt₃ and Fe₃Pt) lay about as far below.", "r²SCAN can give a metal moments that are too large, or that the real one lacks, and can choose the wrong order.", "r²SCAN's large moments on Cr made several metals' volumes over 5% too large in our tests."], "caution": "Some of these results are doubtful; see the notes after them.", "values": {"formation_energy_eV_per_atom": 0.127, "energy_above_hull_meV_per_atom": 127, "cohesive_energy_eV_per_atom": 4.09, "band_gap_eV": 0.0, "states_at_fermi_level_per_eV_per_atom": 0.75, "unenhanced_sommerfeld_coefficient_mJ_per_K2_per_mol_of_atoms": 1.78, "density_g_per_cm3": 6.5, "volume_Å3_per_atom": 16.63, "magnetic_order": "ferrimagnetic", "kind_of_order_is_decided_in_this_method": true, "net_moment_μB_per_formula_unit": 0.09, "dimensions_of_bonding": 3, "is_polar": false, "nearest_neighbours_Å": {"Cr–Cr": 2.5, "Zr–Cr": 2.9}, "neighbours": {"Zr1 and Zr2": "12 Cr at 2.90 to 3.14 Å and 4 Zr at 3.13 to 3.22 Å", "Cr1, Cr2 and Cr3": "6 Cr at 2.50 to 2.69 Å and 6 Zr at 2.92 to 3.14 Å [icosahedron]", "Cr4 and Cr5": "6 Cr at 2.50 to 2.71 Å and 6 Zr at 2.90 to 3.12 Å [icosahedron]"}, "lowest_mixture_of_other_formulas": [{"formula": "Cr", "share_of_atoms": 0.667}, {"formula": "Zr", "share_of_atoms": 0.333}], "energy_above_that_mixture_meV_per_atom": 127}, "measured": ["Measured on Cr2Zr (phase not stated): density 6.8 g/cm³.", "Measured on ZrCr2 (Fd-3m): volume 15.65 Å³/atom (diffraction)."], "structure": {"cell": {"a": 5.386, "b": 8.686, "c": 17.063}, "sites": [["Zr", "8f", 0, 0.1458, 0.1559], ["Zr", "8f", 0, 0.4851, 0.0934], ["Cr", "4a", 0, 0, 0], ["Cr", "4c", 0, 0.6316, 0.25], ["Cr", "8d", 0.25, 0.25, 0], ["Cr", "8f", 0, 0.1862, 0.6245], ["Cr", "8g", 0.2488, 0.8899, 0.25]], "relaxed_in": "r²SCAN", "before_relaxation": {"source": "a calculated one from the Materials Project", "space_group": "P6_3/mmc", "cell": {"a": 5.033, "c": 16.268}, "sites": [["Zr", "4e", 0, 0, 0.0947], ["Zr", "4f", "1/3", "2/3", 0.1559], ["Cr", "4f", "1/3", "2/3", 0.6229], ["Cr", "6g", 0.5, 0, 0], ["Cr", "6h", 0.8341, 0.6682, 0.25]]}}, "notes_on_the_results": {"notes": ["The crystal's relaxation began in space group P6_3/mmc with 24 atoms in the primitive cell, and didn't keep that symmetry.", "Another structure of this formula, one from the Materials Project in space group I4_1/amd, lies 8 meV per atom below the crystal. That structure has a formation energy of 0.119 eV per atom and 16.7 Å³ per atom, and is listed with 6 atoms in its primitive cell. On its own mesh of k-points, that structure's gap is zero in r²SCAN.", "A non-collinear magnetic order, of which none was calculated, is likely to be lower."]}, "run_times": {"relaxation_and_ground_state": ["r²SCAN single point, 12 runs (24 atoms, spin-polarised): from 2.2 min (50 k-points) to 64 min (192 k-points, light settings) on 4 vCPUs, summing to 2.9 h.", "r²SCAN single point, 24 runs (24 atoms, 192 k-points, spin-polarised, light settings): 2.5 to 28 min each on 32 vCPUs, summing to 5.0 h.", "r²SCAN single point, 14 runs (24 atoms, 192 k-points, spin-polarised, light settings): 17 s to 6.4 min each on one H100 GPU, summing to 42 min.", "r²SCAN single point, 16 runs (spin-polarised): from 43 s (24 atoms, 192 k-points, light settings) to 82 min (48 atoms, 128 k-points, light settings) on 16 vCPUs, summing to 2.9 h.", "r²SCAN relaxation (24 atoms, 192 k-points, 6 steps): 37 s on 4 vCPUs (AMD EPYC 9R45).", "r²SCAN relaxation, 13 runs (24 atoms, spin-polarised): from 19 s (147 k-points, 2 steps) to 23 min (192 k-points, 14 steps) on 16 vCPUs, summing to 93 min.", "r²SCAN relaxation (24 atoms, 112 k-points, spin-polarised, 2 steps): 7 s on one H100 GPU.", "r²SCAN single point, 8 runs (24 atoms): from 21 s (256 k-points, light settings) to 4.5 min (192 k-points, spin-polarised, light settings) on 4 vCPUs, summing to 14 min.", "r²SCAN single point, 6 runs (24 atoms, 192 k-points, spin-polarised, light settings): 18 s to 6.4 min each on 16 vCPUs, summing to 16 min.", "r²SCAN single point, with its SCF unconverged, 7 runs (24 atoms, spin-polarised): from 12 min to 47 min (both of those: 192 k-points, light settings) on 4 vCPUs, summing to 2.9 h.", "r²SCAN single point, with its SCF unconverged, 21 runs (24 atoms, 192 k-points, spin-polarised, light settings): 5.2 to 25 min each on 16 vCPUs, summing to 5.1 h.", "r²SCAN relaxation (48 atoms, 128 k-points, spin-polarised, 15 steps): 47 s on one H100 GPU.", "r²SCAN relaxation, 2 runs (spin-polarised): 87 s (24 atoms, 147 k-points, 8 steps) and 3.8 min (48 atoms, 60 k-points, 7 steps) on 16 vCPUs.", "r²SCAN relaxation, with its SCF unconverged (24 atoms, 192 k-points, spin-polarised, 4 steps): 20 min on 16 vCPUs (AMD EPYC).", "r²SCAN relaxation (24 atoms, 192 k-points, spin-polarised, 17 steps): 32 min on one H100 GPU.", "r²SCAN single point, 5 runs (spin-polarised): from 19 s (24 atoms, 192 k-points, light settings) to 3.1 min (48 atoms, 112 k-points) on 16 vCPUs, summing to 7.5 min.", "r²SCAN single point, 7 runs: from 32 s (24 atoms, 192 k-points, light settings) to 16 min (48 atoms, 96 k-points, spin-polarised, light settings) on 4 vCPUs, summing to 28 min.", "r²SCAN single point with band energies (24 atoms, 300 k-points, bands at 128 k-points, spin-polarised): 1.9 min on 16 vCPUs (Intel Xeon).", "Together these used 353 vCPU-hours and 75 min of an H100."]}}